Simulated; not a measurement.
{"formula": "CuFeF5", "space_group": "P-1", "property": "band gap and magnetic moments under pressure", "method": {"name": "r²SCAN+U (U = 2.5 eV on Fe), from cells of slightly less and more volume with the shape and atoms relaxed, at 0 K", "program": "dft", "known_error": "In our tests of r²SCAN on nine mostly stiff crystals without moments, the gap's dE/d ln V was on average 1.0 eV from the measured one and its dE/dP 7 meV per GPa, though a soft crystal's error per GPa can be many times that, and those tests say nothing of a magnet's slopes."}, "notes": ["The remaining notes are on the crystal's structure and ground state.", "r²SCAN+U can choose the wrong magnetic order, or give one to a crystal that really has none."], "caution": "Some of these results are doubtful; see the notes after them.", "values": {"gap_slope_with_pressure_meV_per_GPa": 4.9, "gap_slope_with_log_volume_eV": -0.16, "least_direct_gap_slope_with_log_volume_eV": -0.31, "log_moment_slope_with_log_volume": -0.01, "hydrostatic_bulk_modulus_GPa": 32.8}, "structure": {"cell": {"a": 3.839, "b": 4.942, "c": 5.218, "alpha": 93.31, "beta": 104.42, "gamma": 108.11}, "sites": [["Cu", "1a", 0, 0, 0], ["Fe", "1g", 0, 0.5, 0.5], ["F", "1h", 0.5, 0.5, 0.5], ["F", "2i", 0.0638, 0.8186, 0.3024], ["F", "2i", 0.2162, 0.7635, 0.835]], "relaxed_in": "r²SCAN+U (U = 2.5 eV on Fe)", "starting_structure": "a calculated one, made by putting other elements into a structure from the Materials Project or the Crystallography Open Database and relaxing it with the learned potential PET-OMat"}, "ground_state": {"method": "r²SCAN+U", "program": "dft", "energy_above_hull_meV_per_atom": 25, "band_gap_eV": 2.25, "magnetic_order": "antiferromagnetic"}, "notes_on_the_results": {"notes": ["With 2% less and more volume (steps of 0.02 in ln V), and the shape and atoms relaxed, in the same magnetic order, the pressure changes by +0.71 and −0.61 GPa, which is a bulk modulus of 32.8 GPa. Each 1% of volume changes a by 0.14%, b by 0.61% and c by 0.06%, and the angles too.", "The r²SCAN+U gap changes by +2 meV when squeezed and by −4 meV when stretched, so dE/d ln V is −0.16 eV and dE/dP is 4.9 meV per GPa.", "The least direct gap changes by +5 meV when squeezed and by −7 meV when stretched, so its dE/d ln V is −0.31 eV and its dE/dP is 9.5 meV per GPa.", "The integral of the spin density's size, which is 0.79 μB per atom, changes by +0.02% when squeezed and by −0.02% when stretched, so d ln m/d ln V is −0.01.", "A slope of under 1 eV in the volume is within the method's error, so even its sign is unsure.", "The remaining notes are on the crystal's structure and ground state.", "The crystal has moments on Cu, which has no U, and in our tests on such compounds the gap in r²SCAN+U was typically a third of HSE06's."]}, "run_times": {"this_property": ["r²SCAN+U relaxation in a fixed cell, 11 runs (14 atoms, 240 k-points, spin-polarised): from 27 s (1 step) to 55 s (4 steps) on 16 vCPUs (AMD EPYC), summing to 7.7 min.", "r²SCAN+U single point with band energies, 3 runs (14 atoms, 240 k-points, bands at 107 k-points, spin-polarised): 20 to 28 s each on 16 vCPUs (AMD EPYC), summing to 75 s.", "Together these used 2.4 vCPU-hours."]}}